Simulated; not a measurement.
{"formula": "KIF2", "space_group": "R-3m", "property": "spin–orbit splittings at the band edges", "method": {"name": "r²SCAN with spin–orbit coupling", "program": "dft", "known_error": "In our tests on 11 semiconductors with no atom heavier than tellurium, r²SCAN's split-off energies were typically 5% under the measured ones (in Carrier and Wei, arXiv:cond-mat/0403409), while its gaps are usually too narrow, and its spin splittings have had only one test against measurement (Sakano et al., arXiv:1205.3005)."}, "notes": ["The bands, and so the gap, were made self-consistent with spin–orbit coupling, with no atom moved.", "The crystal has an inversion, which with time reversal keeps every level twofold, so no band's spins are split.", "Coordinates of k are in the reciprocal axes of the conventional cell.", "The remaining notes are on the crystal's structure and ground state.", "The gap of a halide in r²SCAN is typically 25 to 35% too narrow, by our tests.", "With spin–orbit coupling a gap in r²SCAN is usually too narrow, so it needn't be nearer the real one than the gap without."], "structure": {"cell": {"a": 4.422, "c": 18.286}, "sites": [["K", "3a", 0, 0, 0], ["I", "3b", 0, 0, 0.5], ["F", "6c", 0, 0, 0.3844]], "relaxed_in": "r²SCAN", "starting_structure": "a calculated one from the Open Quantum Materials Database"}, "values": {"r²SCAN_gap_without_the_coupling_eV": 2.13, "r²SCAN_gap_with_the_coupling_eV": 1.85, "valence_top_at": "Γ", "conduction_bottom_at": "zone-boundary point k = (0, 0, 1.5)", "valence_spin_splitting_meV": 0, "valence_spin_splitting_coefficient_α_eV_Å": 0, "conduction_spin_splitting_meV": 0, "conduction_spin_splitting_coefficient_α_eV_Å": 0}, "ground_state": {"method": "r²SCAN", "program": "dft", "energy_above_hull_meV_per_atom": 24, "magnetic_order": "none"}, "notes_on_the_results": {"notes": ["Without the coupling, neither edge is a threefold level that lies clear of the other bands, so no split-off energy is given."]}, "run_times": {"this_property": ["r²SCAN+SOC single point with band energies (4 atoms, 108 k-points, with a search for the band edges over many further k-points): 5 s on 16 vCPUs (Intel Xeon)."]}}